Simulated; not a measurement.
{"formula": "La2Pt4Al3Si", "space_group": "P-4m2", "property": "phonon-limited electrical resistivity", "method": {"name": "An attempt at harmonic phonons and their coupling to the electrons by linear response in PBEsol, with spin–orbit coupling, and then at the Boltzmann equation, whose result our own script scales to the converged plasma energy", "program": "dft"}, "notes": ["The second relaxation has no spin–orbit coupling.", "It's in PBEsol since we don't run r²SCAN's linear response with spin–orbit coupling."], "caution": "Some of these results are doubtful; see the notes after them.", "structure": {"cell": {"a": 4.329, "c": 10.224}, "sites": [["La", "2g", 0, 0.5, 0.2564], ["Pt", "1a", 0, 0, 0], ["Pt", "1b", 0.5, 0.5, 0], ["Pt", "2g", 0, 0.5, 0.6246], ["Al", "1c", 0.5, 0.5, 0.5], ["Al", "2g", 0, 0.5, 0.8731], ["Si", "1d", 0, 0, 0.5]], "relaxed_in": "r²SCAN", "starting_structure": "a calculated one from the Alexandria database"}, "values": {"resistivity_300K_microohm_cm": null}, "ground_state": {"method": "r²SCAN", "program": "dft", "energy_above_hull_meV_per_atom": 14, "magnetic_order": "none"}, "notes_on_the_results": {"notes": ["No value is given. Its phonons are real at the calculated wavevectors but come out imaginary between them, as they do in a crystal that is nearly unstable, or on a mesh that is too coarse. There were 2 runs, in which the phonons' mesh, the k-points and the Fermi surface's mesh stood for supercells of the following widths. At 12, 36 and 97 Å, some phonons came out imaginary between the calculated wavevectors, and λ was 0.55. At 16, 32 and 95 Å, the same happened. No larger mesh was tried, by our limits on a calculation's memory and time.", "The run's numbers follow all the same. They may be far off.", "The DFT code relaxed the crystal again in PBEsol, where its volume is 2.0% smaller. Linear response gave its harmonic phonons and their coupling to the electrons, with spin–orbit coupling, on a mesh that stands for a supercell 16 Å wide. The electrons' smearing of 0.4 eV, with which the phonons were calculated, can hide a weak charge-density wave. For the sums over the Fermi surface, the phonons and their coupling were interpolated onto a much denser mesh.", "By the Boltzmann equation, phonons give a perfect crystal 48.7 μΩ cm at 300 K, as the inverse of its mean conductivity. It is 35.4 in the plane of a and b, and 194 along c.", "Carriers, in PBEsol: a plasma energy of 3.65 eV, 0.61 states per eV per atom at the Fermi level, and a root mean square speed of 0.40 × 10⁶ m/s. The plasma energy is a root mean square over directions. It is 4.29 in the plane of a and b, and 1.78 along c.", "Scattering: λ = 0.55, and λ_tr = 0.56 with each collision counted by how much it turns the current. Half of λ_tr comes from phonons under 10.1 meV. The lifetime, by Drude's formula, is 7.54 fs.", "In μΩ cm, the resistivity is 1207 λ_tr over the square of the plasma energy in eV, times 0.97 for how fully 300 K excites the phonons, and times 0.99 for the rest: the current favours the states that scatter least, and the bands change within kT of the Fermi level. With only the temperature and the phonons' excitation changed, as in Ziman's formula, it rises by 0.353% per K at 300 K, and falls to 9.65 μΩ cm at 77 K, where that formula errs high. Half of the resistivity at 77 K comes from phonons under 8.9 meV.", "The mean free path, weighted by the current, is 3.44 nm. A square wire 8 nm wide along a, the best of three directions at right angles, would have 46.3 μΩ cm, if its walls scatter every electron diffusely. Wires in other directions may differ: in our two tests on cubic metals, they gave up to 7% more in NiAl, and about twice as much in ReO₃.", "By Drude's formula, the resistivity is scaled from the plasma energy on the Fermi surface's mesh to the converged one. The mean free path isn't scaled, and its change with the mesh isn't given. With an eighth of the points on the mesh for the Fermi surface, the resistivity comes out within 1%, and the wire's differs by under 1%. The full mesh's density of states is within 3% of the converged one. These numbers are from the run at 16, 32 and 95 Å. At q = (0, 0, 0.5), q = (0.5, 0, 0.5) and q = (0.5, 0.5, 0.5) in the reciprocal axes of the cell that is given, where a distortion would double the primitive cell, the phonons are merely interpolated, so an instability there could be missed. The usual correction of the interpolated phonons, from a finer mesh of k-points, couldn't be had, so they are interpolated plainly, which can put λ a fifth or more off."], "on_the_method": {"known_error": "In our tests on 16 heavy metals it gave 0.6 to 1.3 times the measured resistivities, and typically 0.85 times. Those runs had passed the checks that this one failed."}}, "run_times": {"this_property": ["PBEsol single point, 2 runs (10 atoms): 9 s (64 k-points) and 19 s (486 k-points) on 4 vCPUs (Intel Xeon).", "PBEsol relaxation (10 atoms, 196 k-points, 5 steps): 29 s on 4 vCPUs (Intel Xeon).", "PBEsol relaxation (10 atoms, 486 k-points, 5 steps): 9 s on 16 vCPUs (Intel Xeon).", "PBEsol+SOC DFPT electron–phonon coupling with its ground state, Boltzmann resistivity and Eliashberg equations, 2 runs (10 atoms): 78 min (128 k-points, 16-point q-mesh, 3,456-point fine k- and q-mesh) and 2.6 h (216 k-points, 8-point q-mesh, 4,096-point fine k- and q-mesh) on 60 vCPUs (Intel Xeon).", "Together these used 233 vCPU-hours."]}}